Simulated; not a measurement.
{"formula": "CuPdSbS3", "space_group": "P2_12_12_1", "property": "Bader charges", "method": {"name": "r²SCAN, with Bader's analysis of the density", "program": "our DFT code", "known_error": "In our tests on over 100 crystals, our DFT code's and VASP's mean charges of an element differed by 0.01 e in the median, and by about 0.3 e at most, in perchlorates, where our DFT code's match a calculation with all the electrons."}, "notes": ["Sites are numbered by element in the order of the structure's list, and are given only where an element's atoms differ by 0.05 e or more.", "A Bader charge is not an oxidation state: in a salt it's usually smaller, and in an alloy it also counts how the atoms share the space.", "Our own script averages the atoms' charges, and gives any maximum of the density on a bond between two like atoms of a non-metal or metalloid to those atoms.", "The values leave out spin–orbit coupling.", "The remaining notes are on the crystal's structure and ground state.", "r²SCAN puts Cu's and Ag's filled d levels too high, so such a compound's gap is typically 0.6 to 1.1 eV too narrow, and can close."], "structure": {"cell": {"a": 5.013, "b": 7.557, "c": 12.714}, "sites": [["Cu", "4a", 0.0266, 0.1184, 0.4361], ["Pd", "4a", 0.0059, 0.6303, 0.7508], ["Sb", "4a", 0.0417, 0.1241, 0.1278], ["S", "4a", 0.2203, 0.1284, 0.9134], ["S", "4a", 0.2284, 0.6295, 0.9161], ["S", "4a", 0.2491, 0.379, 0.7054]], "relaxed_in": "r²SCAN", "starting_structure": "a calculated one from the Open Quantum Materials Database"}, "values": {"mean_charges_e": {"Cu": 0.57, "Pd": 0.32, "Sb": 1.18, "S": -0.69}, "charges_of_unlike_sites_e": {"S1": -0.73, "S2": -0.72, "S3": -0.62}, "mean_basin_volumes_Å3": {"Cu": 13.3, "Pd": 18.1, "Sb": 22.8, "S": 22.1}}, "ground_state": {"method": "r²SCAN", "program": "our DFT code", "energy_above_hull_meV_per_atom": 0, "magnetic_order": "none"}, "run_times": {"this_property": ["Our DFT code, r²SCAN single point with Bader charges (24 atoms, 96 k-points): 32 s on 16 vCPUs (AMD EPYC)."]}}